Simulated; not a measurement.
{"material": "Cu(111) on TiO₂(001) (brookite structure)", "family": "metal films on oxides and halides", "design": {"metal": "Cu(111)", "substrate": "brookite-TiO2(001)"}, "interface": "Cu(111) on TiO₂(001) (brookite structure)", "metal_structure": "fcc", "model": "A clean film on a clean face, at 0 K. It is strained to a common cell with at least six of its atoms to a layer, and never to a smaller one or a multiple of that, even where the two lattices match, so it usually meets the face at many different sites. The work of adhesion is the work to part them, or twice the metal's surface energy if that is less. The contact angle follows from it by the Young–Dupré equation.", "method": "r²SCAN+rVV10 with PAW at 450 eV, in the DFT code. The learned potential PET-MAD searched for the face's reconstruction and the film's placing, and DFT relaxed the lowest that it found, with the ceramic's lower half held and the film's outer layers rigid. There is no dipole correction. Each material's crystal and surface energy, and an insulator's band edges, were calculated once beforehand, and aren't among this design's timed runs.", "check_against_measurements": {"summary": "The work of adhesion was compared with published wetting, mostly read at second hand (Harding 1970, Ogino 1973, Li 1992, Gladkikh 2015, and others). Nearly all is of liquid drops, whose works were divided by 0.78, the median ratio of the liquids' measured tensions to the calculated surface energies. On 46 pairs, changes were 0.73 J/m² off, against 0.84 for predicting none, but changes of substrate alone were no better than predicting none, and Fe, Co and Ni on silica came out about 1 J/m² too low. So the least change is supported only for a change of metal. A single contact angle, fitted to all pairs, does better, at 0.60. Pairs that reacted in the laboratory were left out, though some are allowed here, such as Ti on MgO. The angle was not scored, and the height and the barrier are unchecked. Three pairs that were found later, on Y₂O₃ and BaTiO₃, were missed by 0.4 to 0.6 J/m², and leave those figures nearly as they are. Only 16 of the listed crystals were compared, so the rest are unchecked, as are films of Sb, Bi and compounds.", "properties": {"work of adhesion": {"bar": "missed, with an error in a change of 0.73 J/m² where at most 0.45 was allowed, and 73% of signs right where 80% were needed", "least_change_taken_as_resolved": "0.8 J/m²"}}, "failed": {"a work of adhesion's change between two substrates": "an error in a change of 0.68 J/m², against a bar of 0.45 and 0.60 for predicting no change"}}, "known_limit": "The work to part is the strained film's, while the metal's surface energy is the unstrained one. The contact angle, the cap on the work of adhesion and any interface energy therefore mix the two, and may be biased where the strain changes the film's area by over 5%, as it does in this cell. The size of that bias wasn't calculated.", "warnings": ["A barrier below about 1 eV may be no barrier at all, since r²SCAN's Fermi level stops near its own conduction edge, which lies up to 0.8 eV below HSE06's.", "There is no Hubbard U, and no spin unless the metal is a magnet, so electrons that pass to the oxide's cations are poorly described."], "work_of_adhesion_J_per_m2": 1.13, "work_to_part_J_per_m2": 1.13, "work_to_part_before_sides_relax_J_per_m2": 1.45, "work_to_part_by_PET_MAD_J_per_m2": 0.88, "given_back_as_sides_relax_J_per_m2": {"film": 0.07, "ceramic": 0.25}, "contact_angle_degrees": 113, "metal_surface_energy_J_per_m2": 1.85, "ceramic_surface_energy_mean_of_both_faces_J_per_m2": 1.31, "first_layer_above_highest_ceramic_atom_angstrom": 1.96, "first_layer_to_nearest_ceramic_atom": {"Cu–O": {"least_angstrom": 1.97, "mean_angstrom": 2.5, "film_atoms": 8, "film_atoms_near_the_least": 4, "near_means_within_angstrom": 0.35}, "Cu–Ti": {"least_angstrom": 2.78, "mean_angstrom": 3.03, "film_atoms": 8, "film_atoms_near_the_least": 6, "near_means_within_angstrom": 0.35}}, "in_the_top_angstrom_of_a_cell_of_the_bare_face": "4 O and 2 Ti", "area_angstrom2": 47.0, "film_principal_strains": [0.0513, 0.017], "angle_as_laid_between_film_shortest_in_plane_bond_and_face_shortest_repeat_degrees": 0.0, "k_mesh": [5, 3, 1], "electron_barrier_with_HSE06_edges_eV": 0.61, "ceramic_HSE06_gap_on_its_mesh_eV": 3.87, "barrier_range_over_the_middle_atoms_eV": 0.46, "barrier_definition": "The bulk's HSE06 conduction edge, lined up on the electrostatic potential at the slab's middle atoms, less the slab's r²SCAN+rVV10 Fermi level. The range is the span of those atoms' line-ups. That span is between single sites of a thin, relaxed slab, and isn't the mean's error. In 173 test designs the innermost atoms alone moved the mean by at most about 0.25 eV.", "bulk_HSE06_and_r2SCAN_edges_seconds_on_16_CPUs": 169, "crystals": ["TiO₂ is indexed in Pbca, with a = 5.121 Å, b = 9.170 Å, c = 5.443 Å, as DFT relaxed it. It started from the Crystallography Open Database's entry 9009087, which PET-MAD relaxed first."], "structure_relaxed_by_PET_MAD": {"cell_angstrom": [[5.121, 0.0, 0.0], [0.0, 9.17, 0.0], [0.0, 0.0, 29.073]], "elements": ["O", "O", "O", "O", "Ti", "Ti", "Ti", "Ti", "O", "O", "O", "O", "O", "O", "O", "O", "Ti", "Ti", "Ti", "Ti", "O", "O", "O", "O", "O", "O", "O", "O", "Ti", "Ti", "Ti", "Ti", "O", "O", "O", "O", "O", "O", "O", "O", "Ti", "Ti", "Ti", "Ti", "O", "O", "O", "O", "Cu", "Cu", "Cu", "Cu", "Cu", "Cu", "Cu", "Cu", "Cu", "Cu", "Cu", "Cu", "Cu", "Cu", "Cu", "Cu", "Cu", "Cu", "Cu", "Cu", "Cu", "Cu", "Cu", "Cu", "Cu", "Cu", "Cu", "Cu", "Cu", "Cu", "Cu", "Cu"], "positions_angstrom": [[0.576, 4.658, 5.5], [1.985, 0.072, 5.5], [2.926, 6.68, 5.737], [4.757, 2.095, 5.736], [3.199, 1.218, 6.2], [4.484, 5.803, 6.2], [2.072, 7.882, 6.796], [0.49, 3.297, 6.796], [2.233, 2.518, 7.031], [0.328, 7.103, 7.031], [4.106, 4.498, 7.357], [3.577, 9.082, 7.356], [1.58, 4.518, 8.391], [0.981, 9.103, 8.391], [4.853, 2.433, 8.517], [2.829, 7.018, 8.518], [4.504, 8.009, 8.71], [3.178, 3.425, 8.71], [0.709, 1.182, 9.699], [1.852, 5.767, 9.699], [0.182, 6.699, 9.786], [2.379, 2.114, 9.786], [3.502, 4.675, 9.997], [4.18, 0.09, 9.997], [0.94, 4.677, 11.133], [1.621, 0.091, 11.132], [2.776, 6.71, 11.323], [4.905, 2.126, 11.322], [3.261, 1.173, 11.405], [4.42, 5.758, 11.405], [1.922, 7.995, 12.403], [0.637, 3.411, 12.402], [2.312, 2.441, 12.583], [0.247, 7.028, 12.584], [4.141, 4.489, 12.739], [3.54, 9.075, 12.741], [1.527, 4.483, 13.855], [1.032, 9.068, 13.853], [4.867, 2.47, 14.083], [2.814, 7.056, 14.086], [4.537, 7.928, 14.184], [3.144, 3.344, 14.182], [0.675, 1.224, 15.023], [1.888, 5.806, 15.027], [0.254, 6.693, 15.336], [2.307, 2.107, 15.336], [3.331, 4.638, 15.53], [4.357, 0.055, 15.535], [6.405, 9.01, 17.588], [5.194, 15.873, 17.377], [6.38, 13.595, 17.589], [5.089, 11.328, 17.61], [8.966, 9.017, 17.433], [7.699, 15.91, 17.611], [8.939, 13.604, 17.433], [7.594, 11.291, 17.38], [7.712, 9.845, 19.475], [6.385, 16.682, 19.528], [7.678, 14.397, 19.531], [6.402, 12.097, 19.53], [5.108, 9.813, 19.53], [8.999, 16.729, 19.48], [5.074, 14.43, 19.474], [8.91, 12.144, 19.479], [8.953, 10.634, 21.517], [7.673, 8.341, 21.517], [8.953, 15.218, 21.517], [7.673, 12.926, 21.517], [6.393, 10.634, 21.517], [5.112, 8.341, 21.517], [6.393, 15.218, 21.517], [5.112, 12.926, 21.517], [6.393, 9.105, 23.573], [5.112, 15.982, 23.573], [6.393, 13.69, 23.573], [5.112, 11.398, 23.573], [8.953, 9.105, 23.573], [7.673, 15.982, 23.573], [8.953, 13.69, 23.573], [7.673, 11.398, 23.573]]}, "structure_relaxed_by_DFT": {"cell_angstrom": [[5.121, 0.0, 0.0], [0.0, 9.17, 0.0], [0.0, 0.0, 29.073]], "elements": ["O", "O", "O", "O", "Ti", "Ti", "Ti", "Ti", "O", "O", "O", "O", "O", "O", "O", "O", "Ti", "Ti", "Ti", "Ti", "O", "O", "O", "O", "O", "O", "O", "O", "Ti", "Ti", "Ti", "Ti", "O", "O", "O", "O", "O", "O", "O", "O", "Ti", "Ti", "Ti", "Ti", "O", "O", "O", "O", "Cu", "Cu", "Cu", "Cu", "Cu", "Cu", "Cu", "Cu", "Cu", "Cu", "Cu", "Cu", "Cu", "Cu", "Cu", "Cu", "Cu", "Cu", "Cu", "Cu", "Cu", "Cu", "Cu", "Cu", "Cu", "Cu", "Cu", "Cu", "Cu", "Cu", "Cu", "Cu"], "positions_angstrom": [[0.576, 4.658, 5.5], [1.985, 0.072, 5.5], [2.926, 6.68, 5.737], [4.757, 2.095, 5.736], [3.199, 1.218, 6.2], [4.484, 5.803, 6.2], [2.072, 7.882, 6.796], [0.49, 3.297, 6.796], [2.233, 2.518, 7.031], [0.328, 7.103, 7.031], [4.106, 4.498, 7.357], [3.577, 9.082, 7.356], [1.58, 4.518, 8.391], [0.981, 9.103, 8.391], [4.853, 2.433, 8.517], [2.829, 7.018, 8.518], [4.504, 8.009, 8.71], [3.178, 3.425, 8.71], [0.709, 1.182, 9.699], [1.852, 5.767, 9.699], [0.182, 6.699, 9.786], [2.379, 2.114, 9.786], [3.502, 4.675, 9.997], [4.18, 0.09, 9.997], [0.946, 4.684, 11.115], [1.614, 0.099, 11.115], [2.767, 6.714, 11.31], [4.913, 2.129, 11.31], [3.267, 1.184, 11.424], [4.413, 5.769, 11.424], [1.903, 8.003, 12.407], [0.656, 3.419, 12.406], [2.322, 2.453, 12.536], [0.237, 7.038, 12.537], [4.14, 4.493, 12.723], [3.54, 9.078, 12.724], [1.516, 4.469, 13.85], [1.042, 9.054, 13.849], [4.878, 2.469, 14.064], [2.801, 7.054, 14.066], [4.513, 7.934, 14.184], [3.166, 3.35, 14.183], [0.679, 1.219, 15.026], [1.879, 5.803, 15.028], [0.25, 6.708, 15.298], [2.307, 2.124, 15.297], [3.364, 4.657, 15.485], [4.318, 0.073, 15.488], [6.409, 9.008, 17.535], [5.182, 15.859, 17.33], [6.379, 13.593, 17.535], [5.104, 11.318, 17.557], [8.964, 9.013, 17.383], [7.684, 15.902, 17.557], [8.944, 13.599, 17.384], [7.606, 11.275, 17.33], [7.708, 9.845, 19.414], [6.377, 16.687, 19.461], [7.682, 14.394, 19.466], [6.411, 12.102, 19.461], [5.106, 9.81, 19.466], [8.993, 16.721, 19.407], [5.08, 14.43, 19.414], [8.916, 12.136, 19.407], [8.955, 10.636, 21.431], [7.674, 8.344, 21.431], [8.955, 15.221, 21.431], [7.674, 12.929, 21.431], [6.394, 10.636, 21.431], [5.114, 8.344, 21.431], [6.394, 15.221, 21.431], [5.114, 12.929, 21.431], [6.394, 9.108, 23.487], [5.114, 15.986, 23.487], [6.394, 13.693, 23.487], [5.114, 11.401, 23.487], [8.955, 9.108, 23.487], [7.674, 15.986, 23.487], [8.955, 13.693, 23.487], [7.674, 11.401, 23.487]]}, "run_times": ["search of a film's placings with PET-MAD (80 atoms): 78 s on 16 vCPUs (AMD EPYC).", "r²SCAN+rVV10 relaxation of a slab, 5 runs (32 to 80 atoms): 27 to 419 s each on 16 vCPUs (AMD EPYC, Intel Xeon).", "r²SCAN+rVV10 levels of a slab (80 atoms): 58 s on 16 vCPUs (AMD EPYC)."]}